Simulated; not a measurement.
{"formula": "Mg3Zr", "space_group": "Pm-3m", "property": "Bader charges", "method": {"name": "r²SCAN, with Bader's analysis of the density", "program": "our DFT code", "known_error": "In our tests on over 100 crystals, our DFT code's and VASP's mean charges of an element differed by 0.01 e in the median, and by about 0.3 e at most, in perchlorates, where our DFT code's match a calculation with all the electrons."}, "notes": ["A Bader charge is not an oxidation state: in a salt it's usually smaller, and in an alloy it also counts how the atoms share the space.", "Our own script averages the atoms' charges, and gives any maximum of the density on a bond between two like atoms of a non-metal or metalloid to those atoms.", "Electrons between the atoms, as in an electride, count as an atom's unless the density has a maximum there.", "The remaining notes are on the crystal's structure and ground state.", "r²SCAN can give a metal moments that are too large, or that the real one lacks, and can choose the wrong order."], "caution": "The crystal's structure or ground state is in some doubt; see the notes after the results.", "structure": {"cell": {"a": 4.456}, "sites": [["Mg", "3c", 0, 0.5, 0.5], ["Zr", "1a", 0, 0, 0]], "relaxed_in": "r²SCAN", "starting_structure": "a calculated one from the Materials Project"}, "values": {"mean_charges_e": {"Mg": 0.96, "Zr": -2.89}, "mean_basin_volumes_Å3": {"Mg": 11.5, "Zr": 53.9}}, "ground_state": {"method": "r²SCAN", "program": "our DFT code", "energy_above_hull_meV_per_atom": 37, "magnetic_order": "antiferromagnetic"}, "notes_on_the_results": {"notes": ["The remaining notes are on the crystal's structure and ground state.", "Another structure of this formula, one from Alexandria in space group P4/nmm, lies 24 meV per atom below the crystal."]}, "run_times": {"this_property": ["Our DFT code, r²SCAN single point with Bader charges (8 atoms, 8×8×8 k-mesh, spin-polarised): 25 s on 4 vCPUs (Intel Xeon)."]}}